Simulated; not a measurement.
{"material": "amorphous Nd₀.₅Zn₀.₅O₀.₉₁N₀.₂₃ on monolayer WSe₂", "family": "amorphous insulators on monolayer channels", "design": {"channel": "WSe2", "host": "Zn", "guest": "Nd", "share": 0.5, "nitrogen": 0.2}, "what": "one cell of amorphous Nd₀.₅Zn₀.₅O₀.₉₁N₀.₂₃", "formula": "Nd26Zn26N12O47", "method": "Quenched from the melt with the learned potential PET-MAD, which also gave the vibrations, and relaxed with its cell in r²SCAN (our DFT code). The gap with vibrations is from one snapshot, so its difference from the gap at rest is noisy. A gap is at Γ. It passes over one filled level for every 20 anions, and up to as many empty ones that are spread over fewer than ten atoms. The optical permittivity is from r²SCAN in VASP.", "check_against_measurements": {"summary": "This method failed its check, against 20 barriers for holes by photoemission on MoS₂ and WS₂ of one or more layers. A change of insulator was 1.31 eV off (root mean square), where 0.5 was allowed and predicting no change gives 1.28. The values were 1.0 eV off, and the worst, one each of TiO₂ and ZnO, 2.5 eV. Three changes of channel on silica were 0.95 eV off, against 0.57. Six conduction edges by internal photoemission were from 0.4 eV too low to 1.4 eV too high. These figures are from before hydrogen was tethered to the anions in the melt. The channel's gap, which the barrier for electrons subtracts, is unchecked, as are the density, the permittivity and the bonds.", "properties": {}}, "known_limit": "Where our DFT code holds a lanthanide's 4f shell in the core, it uses pslibrary's PAW files with an added f projector. That projector was set by agreement with VASP, so a repeat in VASP isn't wholly independent.", "caveats": ["The learned potential treated Nd as La. DFT has Nd with its 4f shell in the core, so the edges leave out any 4f levels.", "By our own rule, a cell is partly crystallised if its cations' strongest Bragg peak is over half a perfect crystal's. Glassy ones have 0.15 to 0.4 of it, and some lie between.", "The hybrid's gaps of these glasses can miss those of real films by about 2 eV either way. Silica's is 9.9 eV against a measured 8.9 (Afanas'ev and Stesmans, 2000)."], "quench_ps": 14.4, "partly_crystallised": false, "density_g_cm3": 6.115, "optical_permittivity_zz": 4.488, "gap_ev": {"r2scan": 2.127, "hse06": 2.997, "dielectric_dependent_pbe0": 3.506, "dielectric_dependent_pbe0_with_vibrations": 3.385}, "cations": {"Nd": {"anions_around": 6.231, "median_bond_angstrom": 2.43}, "Zn": {"anions_around": 3.538, "median_bond_angstrom": 1.971}}, "largest_force_left_ev_angstrom": 0.041, "structure_from_learned_potential": {"lattice_angstrom": [[12.178, 0.0, 0.0], [0.0, 12.178, 0.0], [0.0, 0.0, 12.178]], "sites_fractional": [["Nd", 0.1976, 0.0084, 0.7158], ["O", 0.4209, 0.6992, 0.8561], ["Zn", 0.7434, 0.3683, 0.1528], ["Zn", 0.5554, 0.2769, 0.7421], ["Zn", 0.9724, 0.6901, 0.5439], ["Nd", 0.8284, 0.819, 0.0799], ["Nd", 0.9772, 0.5699, 0.0457], ["O", 0.4746, 0.4952, 0.961], ["O", 0.5419, 0.0565, 0.5252], ["N", 0.1068, 0.6012, 0.8107], ["O", 0.5273, 0.0746, 0.2449], ["Nd", 0.3824, 0.8776, 0.9286], ["Zn", 0.6605, 0.824, 0.7828], ["O", 0.1291, 0.4535, 0.0234], ["O", 0.3058, 0.5683, 0.6112], ["N", 0.2278, 0.1456, 0.8514], ["O", 0.4422, 0.3356, 0.649], ["Zn", 0.4448, 0.4578, 0.1227], ["O", 0.8017, 0.6552, 0.5476], ["Nd", 0.9083, 0.9563, 0.606], ["O", 0.4416, 0.9872, 0.7748], ["N", 0.9628, 0.9492, 0.0366], ["Nd", 0.2222, 0.5155, 0.4249], ["Nd", 0.1595, 0.8791, 0.4379], ["O", 0.7434, 0.215, 0.2467], ["O", 0.3883, 0.3968, 0.3887], ["O", 0.8878, 0.711, 0.9368], ["O", 0.2798, 0.3905, 0.8746], ["O", 0.3084, 0.894, 0.5724], ["O", 0.3789, 0.2963, 0.137], ["Nd", 0.2744, 0.5747, 0.9312], ["Zn", 0.2177, 0.4797, 0.1581], ["Zn", 0.758, 0.1985, 0.6117], ["O", 0.9778, 0.2061, 0.2544], ["O", 0.169, 0.3175, 0.5363], ["Nd", 0.2508, 0.2939, 0.7146], ["Nd", 0.214, 0.7433, 0.1877], ["Zn", 0.0074, 0.3699, 0.2555], ["Zn", 0.4194, 0.0075, 0.6163], ["N", 0.6968, 0.2141, 0.7451], ["N", 0.5943, 0.4251, 0.1849], ["O", 0.0925, 0.0325, 0.5449], ["Zn", 0.448, 0.6992, 0.1479], ["Nd", 0.5877, 0.6399, 0.9358], ["O", 0.8959, 0.6853, 0.204], ["O", 0.5697, 0.5548, 0.5671], ["Nd", 0.8681, 0.6079, 0.7485], ["Nd", 0.7226, 0.4605, 0.4993], ["Nd", 0.5595, 0.2149, 0.0954], ["Zn", 0.2939, 0.3061, 0.2773], ["O", 0.5949, 0.8513, 0.9268], ["Nd", 0.1552, 0.2567, 0.9911], ["N", 0.6078, 0.708, 0.1257], ["O", 0.8391, 0.4329, 0.6581], ["Zn", 0.1253, 0.168, 0.2754], ["Nd", 0.8423, 0.3057, 0.8496], ["Nd", 0.8516, 0.1328, 0.1059], ["O", 0.9626, 0.7707, 0.6854], ["Nd", 0.4343, 0.2234, 0.4796], ["O", 0.1336, 0.7015, 0.0219], ["O", 0.0125, 0.9822, 0.7743], ["Zn", 0.0801, 0.9789, 0.1302], ["Zn", 0.6357, 0.5794, 0.2082], ["O", 0.6899, 0.6681, 0.7744], ["N", 0.3786, 0.8442, 0.1366], ["O", 0.4414, 0.0453, 0.0209], ["O", 0.8893, 0.4341, 0.1624], ["N", 0.8502, 0.1708, 0.4991], ["O", 0.75, 0.9226, 0.4807], ["N", 0.1575, 0.4026, 0.2767], ["O", 0.2066, 0.7011, 0.3781], ["O", 0.2394, 0.8377, 0.8018], ["Zn", 0.1856, 0.1568, 0.4918], ["Zn", 0.4294, 0.3578, 0.9111], ["O", 0.7223, 0.5861, 0.3435], ["Zn", 0.3769, 0.1311, 0.8923], ["Zn", 0.1548, 0.5809, 0.6679], ["Zn", 0.6542, 0.6802, 0.6097], ["O", 0.689, 0.0509, 0.0339], ["O", 0.897, 0.4102, 0.39], ["Zn", 0.9928, 0.0454, 0.9117], ["Zn", 0.058, 0.4556, 0.8302], ["O", 0.7469, 0.92, 0.2409], ["O", 0.745, 0.2779, 0.0191], ["O", 0.9037, 0.4771, 0.894], ["O", 0.9658, 0.1935, 0.9556], ["O", 0.6047, 0.3073, 0.4404], ["O", 0.972, 0.8226, 0.4557], ["O", 0.1664, 0.1155, 0.1213], ["Nd", 0.7979, 0.7739, 0.372], ["Nd", 0.9847, 0.3466, 0.5648], ["O", 0.0585, 0.5547, 0.5448], ["N", 0.3376, 0.5806, 0.142], ["Zn", 0.6349, 0.9401, 0.5882], ["N", 0.5049, 0.2266, 0.8905], ["Nd", 0.5792, 0.9157, 0.1277], ["O", 0.1648, 0.9251, 0.2508], ["Nd", 0.0554, 0.7938, 0.8611], ["Nd", 0.3328, 0.0401, 0.1952], ["Zn", 0.4407, 0.4828, 0.6006], ["Nd", 0.6207, 0.0577, 0.8518], ["N", 0.2651, 0.1571, 0.3512], ["O", 0.7311, 0.9509, 0.7221], ["O", 0.56, 0.8056, 0.6358], ["O", 0.3127, 0.1357, 0.6072], ["Nd", 0.6803, 0.075, 0.3728], ["Zn", 0.5352, 0.39, 0.324], ["O", 0.0492, 0.3219, 0.7566], ["Zn", 0.8592, 0.5384, 0.2809], ["Nd", 0.3783, 0.7498, 0.6705], ["Zn", 0.8567, 0.2467, 0.3614]]}, "structure_after_r2scan": {"lattice_angstrom": [[11.766, -0.044, -0.093], [-0.044, 12.087, -0.012], [-0.093, -0.012, 12.164]], "sites_fractional": [["Nd", 0.1975, 0.9989, 0.7123], ["O", 0.4146, 0.6983, 0.86], ["Zn", 0.7449, 0.3661, 0.152], ["Zn", 0.5535, 0.2767, 0.7431], ["Zn", 0.9686, 0.6873, 0.5476], ["Nd", 0.8444, 0.8249, 0.0863], ["Nd", 0.9722, 0.5736, 0.0409], ["O", 0.4765, 0.4983, 0.9587], ["O", 0.5394, 0.057, 0.5175], ["N", 0.0958, 0.6014, 0.8132], ["O", 0.5319, 0.0701, 0.2387], ["Nd", 0.3813, 0.8764, 0.9291], ["Zn", 0.6653, 0.8243, 0.7812], ["O", 0.1255, 0.455, 0.025], ["O", 0.3022, 0.5726, 0.6076], ["N", 0.2072, 0.1368, 0.8595], ["O", 0.4318, 0.336, 0.6529], ["Zn", 0.4449, 0.4567, 0.1164], ["O", 0.7982, 0.6576, 0.5473], ["Nd", 0.9098, 0.9534, 0.6062], ["O", 0.432, 0.9923, 0.778], ["N", 0.9757, 0.956, 0.0235], ["Nd", 0.2103, 0.5156, 0.4294], ["Nd", 0.1587, 0.873, 0.4366], ["O", 0.7425, 0.2105, 0.2391], ["O", 0.3894, 0.4062, 0.4053], ["O", 0.878, 0.7136, 0.9381], ["O", 0.2738, 0.3914, 0.8721], ["O", 0.3035, 0.8869, 0.5736], ["O", 0.3673, 0.2975, 0.1304], ["Nd", 0.27, 0.5779, 0.9337], ["Zn", 0.2195, 0.4846, 0.1646], ["Zn", 0.7542, 0.1955, 0.6089], ["O", 0.9778, 0.2021, 0.2533], ["O", 0.1683, 0.314, 0.5396], ["Nd", 0.2393, 0.2844, 0.7193], ["Nd", 0.218, 0.7439, 0.1874], ["Zn", 0.0049, 0.3669, 0.252], ["Zn", 0.42, 0.0021, 0.6141], ["N", 0.6975, 0.2108, 0.7455], ["N", 0.5927, 0.4215, 0.1869], ["O", 0.0914, 0.0248, 0.5447], ["Zn", 0.4558, 0.7014, 0.1486], ["Nd", 0.5895, 0.6467, 0.9346], ["O", 0.911, 0.6909, 0.2051], ["O", 0.5638, 0.5578, 0.5544], ["Nd", 0.8679, 0.6041, 0.7495], ["Nd", 0.7228, 0.4684, 0.4966], ["Nd", 0.5626, 0.2092, 0.0915], ["Zn", 0.2983, 0.3077, 0.2836], ["O", 0.5889, 0.8547, 0.9228], ["Nd", 0.177, 0.2659, 0.0095], ["N", 0.6204, 0.7106, 0.122], ["O", 0.8323, 0.435, 0.6548], ["Zn", 0.1304, 0.1669, 0.2798], ["Nd", 0.847, 0.3022, 0.8503], ["Nd", 0.8611, 0.1357, 0.0969], ["O", 0.9598, 0.7711, 0.6874], ["Nd", 0.4323, 0.2245, 0.4904], ["O", 0.13, 0.705, 0.0243], ["O", 0.0132, 0.9812, 0.7742], ["Zn", 0.0852, 0.9755, 0.1324], ["Zn", 0.6398, 0.5776, 0.2033], ["O", 0.6863, 0.6667, 0.7728], ["N", 0.3827, 0.8468, 0.1361], ["O", 0.4396, 0.046, 0.0234], ["O", 0.89, 0.4423, 0.1608], ["N", 0.8533, 0.169, 0.4992], ["O", 0.747, 0.9194, 0.4788], ["N", 0.1593, 0.4007, 0.2774], ["O", 0.2018, 0.6954, 0.3723], ["O", 0.2349, 0.8352, 0.8034], ["Zn", 0.1833, 0.1522, 0.4932], ["Zn", 0.4336, 0.3616, 0.9028], ["O", 0.7274, 0.5918, 0.3406], ["Zn", 0.3684, 0.126, 0.8912], ["Zn", 0.1513, 0.577, 0.6733], ["Zn", 0.6474, 0.6818, 0.6086], ["O", 0.6925, 0.0507, 0.0295], ["O", 0.896, 0.4099, 0.389], ["Zn", 0.0461, 0.0672, 0.9088], ["Zn", 0.0601, 0.4493, 0.8411], ["O", 0.7509, 0.9207, 0.2408], ["O", 0.7456, 0.2764, 0.0164], ["O", 0.8928, 0.4773, 0.8949], ["O", 0.9802, 0.2083, 0.9639], ["O", 0.6086, 0.3067, 0.4437], ["O", 0.9722, 0.8199, 0.4577], ["O", 0.1727, 0.1155, 0.1273], ["Nd", 0.8001, 0.7753, 0.3702], ["Nd", 0.9785, 0.3445, 0.5644], ["O", 0.0516, 0.5479, 0.5462], ["N", 0.3387, 0.5854, 0.1343], ["Zn", 0.634, 0.9417, 0.5876], ["N", 0.5006, 0.2233, 0.8909], ["Nd", 0.5848, 0.9166, 0.1214], ["O", 0.1701, 0.9235, 0.2568], ["Nd", 0.0457, 0.8016, 0.8627], ["Nd", 0.3387, 0.0361, 0.1999], ["Zn", 0.4335, 0.4744, 0.5758], ["Nd", 0.6175, 0.0565, 0.8509], ["N", 0.2763, 0.1585, 0.3578], ["O", 0.7317, 0.9552, 0.7223], ["O", 0.5528, 0.8089, 0.6389], ["O", 0.3102, 0.1317, 0.6145], ["Nd", 0.6825, 0.0699, 0.368], ["Zn", 0.5363, 0.3899, 0.3279], ["O", 0.0393, 0.3219, 0.7511], ["Zn", 0.87, 0.544, 0.2834], ["Nd", 0.3732, 0.7428, 0.6754], ["Zn", 0.8522, 0.2462, 0.3604]]}, "run_times": ["r²SCAN and HSE06 on the channel in our DFT code, 2 runs (3 to 12 atoms): 24 to 45 s each on 16 vCPUs (AMD EPYC, Intel Xeon).", "melt, quench and vibrations of the glass with PET-MAD, 6 runs (111 atoms): 987 to 1,291 s each on 4 vCPUs (Intel Xeon).", "r²SCAN relaxation of the glass in our DFT code, with no result: 482 s on 16 vCPUs (AMD EPYC).", "r²SCAN relaxation of the glass in our DFT code, 5 runs (111 atoms): 195 to 603 s each on 16 vCPUs (AMD EPYC).", "levels of the glass in our DFT code, once with HSE06 and twice with dielectric-dependent PBE0, 5 runs (111 atoms): 433 to 662 s each on 16 vCPUs (AMD EPYC, Intel Xeon).", "melt and quench of the film with PET-MAD, 16 runs (144 atoms): 1,011 to 2,957 s each on 4 vCPUs (AMD EPYC, Intel Xeon).", "relaxation of the sheet on the film with PET-MAD and D3, 16 runs (180 atoms): 258 to 596 s each on 4 vCPUs (AMD EPYC, Intel Xeon).", "r²SCAN+rVV10 relaxation of the stack in our DFT code, 16 runs (180 atoms): 125 to 251 s each on 16 vCPUs (AMD EPYC)."]}